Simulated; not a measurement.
{"formula": "BaSr8As6", "space_group": "R-3", "property": "phonon spectrum", "method": {"name": "harmonic phonons by finite displacements in r²SCAN+rVV10", "program": "Our DFT code for the forces and phonopy 4.13 for the interpolation, with our own scripts for the force constants and sums", "known_error": "In our tests of r²SCAN, 11 of 136 crystals with a measured structure had an imaginary mode, and in 7 crystals whose lowest mode was at 20i to 73i cm⁻¹, VASP's lay within 9 cm⁻¹ of it."}, "notes": ["The LO–TO splitting is from Born charges and ε∞ found by perturbation theory in our DFT code with r²SCAN.", "The optical frequencies at Γ are without the shift of the longitudinal modes.", "The zone's boundary is listed only where a wave doubles the cell.", "A negative frequency is an imaginary one.", "Wavevectors q are in the reciprocal axes of the conventional cell."], "caution": "Some of these results are doubtful; see the notes after them.", "values": {"has_imaginary_modes": true, "most_imaginary_frequency_cm-1": -11, "most_imaginary_at": "q = (1/4, 1/2, 1/2)", "highest_frequency_cm-1": 200, "optical_frequencies_at_gamma_cm-1": [48, 48, 51, 51, 64, 65, 80, 80, 87, 87, 88, 90, 90, 97, 97, 97, 106, 109, 109, 112, 112, 114, 114, 116, 120, 130, 142, 142, 143, 143, 153, 153, 154, 154, 156, 156, 160, 160, 164, 165, 165, 166], "highest_longitudinal_frequency_at_gamma_cm-1": 200, "frequencies_at_zone_boundary_cm-1": {"q = (0, 1/2, 1)": [19, 21, 50, 53, 55, 57, 60, 63, 71, 74, 77, 81, 84, 88, 89, 92, 97, 98, 100, 103, 104, 105, 107, 108, 114, 118, 124, 126, 130, 130, 132, 134, 138, 149, 155, 157, 157, 159, 162, 165, 165, 168, 168, 179, 184], "q = (1/2, 0, 1/2)": [19, 37, 39, 46, 48, 57, 60, 68, 70, 75, 79, 82, 87, 90, 91, 91, 92, 95, 95, 100, 100, 101, 107, 109, 116, 118, 123, 128, 128, 131, 132, 141, 144, 151, 154, 155, 156, 157, 161, 162, 164, 166, 168, 182, 188], "q = (0, 0, 3/2)": [46, 49, 49, 51, 53, 53, 54, 54, 55, 69, 69, 74, 86, 86, 92, 92, 95, 101, 101, 104, 111, 114, 115, 115, 117, 117, 117, 133, 133, 136, 136, 147, 150, 154, 154, 155, 155, 156, 160, 162, 162, 164, 164, 164, 169]}, "dispersion_cm-1": {"(ζ, 0, 0)": {"ζ = 0": [0, 0, 0, 48, 48, 51, 51, 64, 65, 80, 81, 87, 87, 88, 90, 90, 97, 97, 106, 108, 109, 109, 112, 112, 114, 114, 116, 120, 130, 142, 142, 143, 143, 153, 154, 154, 155, 156, 156, 160, 164, 165, 165, 166, 200], "ζ = 3/4*": [13, 36, 44, 45, 57, 59, 60, 62, 68, 70, 76, 78, 79, 86, 93, 96, 98, 102, 102, 103, 105, 106, 109, 111, 113, 115, 119, 124, 135, 137, 141, 143, 146, 149, 150, 151, 156, 158, 161, 163, 165, 166, 167, 172, 181], "ζ = 3/2": [19, 21, 50, 53, 55, 57, 60, 63, 71, 74, 77, 81, 84, 88, 89, 92, 97, 98, 100, 103, 104, 105, 107, 108, 114, 118, 124, 126, 130, 130, 132, 134, 138, 149, 155, 157, 157, 159, 162, 165, 165, 168, 168, 179, 184]}, "(ζ, ζ, 0)": {"ζ = 0": [0, 0, 0, 48, 48, 51, 51, 64, 65, 80, 81, 87, 87, 88, 90, 90, 97, 97, 106, 108, 109, 109, 112, 112, 114, 114, 116, 120, 130, 142, 142, 143, 143, 153, 154, 154, 155, 156, 156, 160, 164, 165, 165, 166, 200], "ζ = 1/3*": [15, 29, 47, 49, 55, 60, 62, 64, 69, 71, 79, 82, 83, 87, 89, 92, 94, 96, 97, 99, 101, 103, 109, 112, 115, 119, 123, 127, 128, 129, 134, 138, 140, 151, 152, 155, 156, 159, 161, 164, 165, 167, 174, 180, 185], "ζ = 1/2": [19, 21, 50, 53, 55, 57, 60, 63, 71, 74, 77, 81, 84, 88, 89, 92, 97, 98, 100, 103, 104, 105, 107, 108, 114, 118, 124, 126, 130, 130, 132, 134, 138, 149, 155, 157, 157, 159, 162, 165, 165, 168, 168, 179, 184]}, "(0, 0, ζ)": {"ζ = 0": [0, 0, 0, 48, 48, 51, 51, 64, 65, 80, 80, 87, 87, 88, 90, 90, 97, 97, 97, 107, 109, 112, 112, 114, 114, 116, 120, 130, 142, 142, 143, 143, 153, 153, 154, 154, 156, 156, 160, 160, 163, 165, 165, 166, 168], "ζ = 3/4*": [27, 31, 31, 48, 48, 48, 54, 54, 69, 79, 79, 84, 84, 88, 93, 93, 93, 101, 101, 103, 111, 111, 111, 114, 116, 118, 118, 131, 131, 141, 146, 146, 151, 154, 154, 155, 155, 156, 161, 161, 161, 164, 164, 165, 168], "ζ = 3/2": [46, 49, 49, 51, 53, 53, 54, 54, 55, 69, 69, 74, 86, 86, 92, 92, 95, 101, 101, 104, 111, 114, 115, 115, 117, 117, 117, 133, 133, 136, 136, 147, 150, 154, 154, 155, 155, 156, 160, 162, 162, 164, 164, 164, 169]}}, "density_of_states": {"bin_width_cm-1": 10, "percent_of_modes": [0, 1, 1, 2, 3, 6, 6, 6, 7, 9, 10, 8, 6, 6, 5, 10, 10, 3, 2, 0], "percent_imaginary": 0.3}, "mean_frequency_cm-1": null, "zero_point_energy_meV_per_atom": null, "vibrational_entropy_J_per_K_mol_atoms": null, "isochoric_heat_capacity_J_per_K_mol_atoms": null}, "structure": {"cell": {"a": 9.054, "c": 20.984}, "sites": [["Ba", "3a", 0, 0, 0], ["Sr", "6c", 0, 0, 0.3328], ["Sr", "18f", 0.001, 0.3357, 0.774], ["As", "18f", 0.001, 0.3386, 0.9258]], "relaxed_in": "r²SCAN+rVV10", "starting_structure": "a calculated one from the Alexandria database"}, "ground_state": {"method": "r²SCAN+rVV10", "program": "our DFT code", "energy_above_hull_meV_per_atom": 24, "magnetic_order": "none"}, "notes_on_the_results": {"notes": ["The force constants are from frozen waves at 4 distinct wavevectors, on a superlattice that is at least 17 Å across. One more wave was calculated, where the interpolation was imaginary.", "There are imaginary modes at 1 of the 5 wavevectors that were calculated. The lowest calculated mode is 11i cm⁻¹ at q = (1/4, 1/2, 1/2). It has 68% of its kinetic energy on Sr and 23% on As. Sr moves furthest. So the crystal would probably distort at 0 K, unless zero-point motion prevents it. Heat can make such a structure stable, which harmonic phonons can't show.", "The sums over the modes don't count as values, since they need every mode to be real. With every imaginary mode, which is 0.3% of all, taken as a real one of the same size, the sums over the zone give a mean frequency of 110 cm⁻¹, a zero-point energy of 20.5 meV per atom, and at 298 K an entropy of 43.6 and a heat capacity of 24.3 J/(K·mol of atoms).", "The dispersion's lines are in the reciprocal axes of the conventional cell, and run from Γ up to the wave that doubles the primitive cell. A point with * is interpolated, which is least sure for the lowest branches, and can make a real mode imaginary. At ζ = 0 the longitudinal modes have their shift for that direction. Here the interpolation may well make the lowest modes too soft.", "The remaining notes are on the crystal's structure and ground state.", "At its size, the gap in r²SCAN+rVV10 is typically 20 to 40% too narrow, by our tests, and can be under half the real one."]}, "run_times": {"this_property": ["Our DFT code, r²SCAN+rVV10 single point (15 atoms, 4×4×4 k-mesh): 19 s on 4 vCPUs (AMD EPYC).", "Our DFT code, r²SCAN+rVV10 single point, 96 runs: from 14 s (15 atoms, 4×4×4 k-mesh) to 2.0 min (60 atoms, 18 k-points) on 16 vCPUs (AMD EPYC), summing to 77 min.", "Our DFT code, r²SCAN DFPT permittivity and Born charges with their ground state (15 atoms, 4×4×4 k-mesh, further k-points of its own for the field's response): 49 s on 16 vCPUs (AMD EPYC).", "phonopy, phonon spectrum and thermal properties from given force constants (15 atoms): 5 s on 4 vCPUs (Intel Xeon).", "phonopy, phonon density of states from given force constants (15 atoms): 2 s on 4 vCPUs (Intel Xeon).", "phonopy, phonon dispersion from given force constants (15 atoms): 1 s on 4 vCPUs (Intel Xeon).", "Together these used 21 vCPU-hours."]}}